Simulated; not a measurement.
{"defect": "N in place of Si", "passivant": "H", "place": "3.1 Å into the Si from interface 1, Si(001) under SiO₂", "stack": "SiO₂ on Si(001) (model 2)", "series": ["H beside an impurity on one Si site of Si (at Si114) in a stack of SiO₂ on Si(001) (model 2), by the impurity", "H beside N on the Si site of Si in a stack of SiO₂ on Si(001) (model 2), by its depth at interface 1, Si(001) under SiO₂"], "model": "The clean cell has 257 atoms and is 12.2 × 12.2 Å in the plane. It repeats 18 Å of Si and 12 Å of amorphous SiO₂, with no vacuum. In the plane the Si has r²SCAN's lattice constant (a = 5.444 Å). The film is one small, fully bonded network of about 2.2 g/cm³, which stands in for the glass. The channel's atoms with one, two and three bonds to O number 5, 4 and 3 at interface 1, and 3, 4 and 5 at interface 2. The cell is one of 48 networks that were annealed by switching bonds under a model of springs, with six H atoms on chosen sorts of site. The learned potential PET-MAD relaxed the lowest, and r²SCAN chose among eight for a low energy, a clean gap, a small field in the channel and a usual density. The cell was aged until 47 anneals and pushes with PET-MAD proposed nothing that r²SCAN put 0.01 eV lower. r²SCAN then relaxed its atoms and its period. A real interface has many local structures, and this is only one.", "method": "Plane-wave PAW DFT in our DFT code, with waves that fade out about a cutoff of 510 eV and end at 561, the one k-point (¼, ¼, ¼) and 0.01 eV of Gaussian smearing. The meta-GGA r²SCAN and the screened hybrid HSE06 each relaxed all the atoms, at a fixed lattice. The learned potential PET-MAD, which knows no charge, relaxed 100 starts of the bare defect and 82 with the passivant, and proposed their forms. Rough neutral single points, and then the relaxed states' orbitals, suggested which charges could be stable with the Fermi level between about -0.2 and 1.4 eV on HSE06's scale below. No charge past ±4 was tried, nor past ±2 in a cell that differs from the clean one only by an O atom or an added H. r²SCAN relaxed the likeliest forms, and any that were built by rule, with the charge +1, 0 or −1 when bare and +2, +1, 0, −1 or −2 with the passivant. In each charge that the bare defect or the passivated one held, it also relaxed any new form among the lowest two that another learned potential found from those forms and 32 or more distortions. For the bare and the passivated defect that search had two rounds, whose starts and forms are counted together, repeats included. The second had more and other distortions, and handed up to twice as many forms to r²SCAN. HSE06 relaxed the lowest of them, and further starts. Each charge's lowest state was then solved again with a free spin and a search for lower electronic states. A charge counts only if it stays at the defect, and its periodic images are removed by this study's own solution of Komsa and Pasquarello's model for layered dielectrics. The single points are only of the charges that HSE06 holds. So small a cell can't show a shallow level. A layer's band edges are calculated apart, in the same functional on a k-mesh, and lined up by the potential at its inner atoms. They are the bulk material's, and lack a thin layer's confinement, though a monolayer's are those of the lone sheet. A crystal's have r²SCAN's shift from spin–orbit coupling, which nothing else has, and a glass's lie in the tails of its bands. No energy has vibrations or temperature.", "known_errors": "Against 10 measured activation energies of H₂'s reaction with dangling bonds and of the H's loss, with zero-point terms, HSE06 was 0.35 eV off on average (16% of their size). That missed our marks, but beat predicting no change between like cases. The others' mean misses were: HISS 0.36 eV (17%), r²SCAN 0.39 eV (18%). At the Si and Ge of a channel, its barriers counted from H₂ in the gas were on average 0.33 eV too low (21%), and its energies to free an H atom 0.48 eV too high (18%). Some of the measured barriers count from H₂ dissolved in the oxide, which could move that first error by 0.1 eV (6%) either way. Those are all in Si, SiGe, SiC or SiO₂, and no other material's, passivant's or step's energy was checked. r²SCAN's anharmonic X–H stretches were on average 2.6% from 12 measured ones, some of them on free surfaces. That failed our check, as it did no better between like cases than predicting no change. Against 10 measured levels of dangling bonds at Si and SiC under SiO₂, HSE06 was 0.58 eV off on average (28% of the gap). That failed our check, as it did no better between like cases than predicting no change. On Si its +1/0 levels were on average 0.31 eV too low (28%), and its 0/−1 levels 0.13 eV too high (12%). On SiC those of a C adatom over a second-layer C, which may not be the measured centre, were 2.01 eV too high (62%). Against 46 measured levels of main-group defects in bulk crystals, placed in the middle of such stacks' channels, HSE06 gave a value for 43, and was 0.13 eV off on average (7% of the gap). That missed our marks, but beat predicting no change between like cases. Against 24 measured levels of transition metals placed likewise, HSE06 was 0.18 eV off on average (13% of the gap). That passed our check. Against 9 measured levels in insulators, which are less surely assigned, HSE06 gave a value for 7, and was 0.54 eV off on average (8% of the insulator's calculated gap), mostly too low. That missed our marks, but beat predicting no change between like cases. Against 36 measured valence offsets at insulators, HSE06 was 0.73 eV off on average (36% of their size), mostly too low. That missed our marks, but beat predicting no change between like cases. HSE06's isotropic hyperfine couplings were a median of 22% from 9 measured ones. That missed our marks, but beat predicting no change between like cases. This stack's HSE06 barrier for holes from Si into amorphous SiO₂, as a mean over its interfaces, is 0.73 eV (16%) under the median of 4 laboratories' measurements. This stack's HSE06 barrier for electrons from the valence edge of Si into amorphous SiO₂, as a mean over its interfaces, is 0.51 eV (12%) under the median of 2 laboratories' measurements. A 4×4 k-mesh moved r²SCAN's formation energies of seven defects by up to 0.03 eV (about 1%) in a stack on Si that is 12 Å wide, and a Si vacancy's by 0.18 eV (about 5%) in one of 11 Å. The search for forms had one round unless the method says two, and it can miss a lower one, above all in a glass. After one round, a harder search put some charge over 0.1 eV lower in r²SCAN in 18 of 70 random defects, by 0.55 eV on average (19% of those formation energies) and up to 1.3. After two, a third round did so in 8 of 50 others, by 0.47 eV on average (23% of those formation energies) and up to 1.0. A state with fewer than two unpaired electrons had our DFT code's light search for lower electronic states, and its standard one lowered none of 180 such states. In 139 defects, VASP's r²SCAN levels on the same structures differed by 0.02 eV on average (0.8% of the first layer's HSE06 gap). In 73 cases drawn at random, a wider search from another seed found a passivated form over 0.1 eV lower in r²SCAN for 21, by up to 3.44 eV (74% of its binding energy). In 69 cases, VASP's r²SCAN binding energy on the same structures differed by 0.03 eV on average (0.5%).", "notes": ["The lone interstitial: In HSE06's charge +1 it brings the new bonds Si45–H258 and Si54–H258. In HSE06's charge −1 it brings the new bond Si54–H258.", "Bare: In charge +1 the atoms ended in different forms in HSE06 and r²SCAN, so part of their difference is one of structure.", "With the passivant: Other charges were tried only in r²SCAN, which gave none that HSE06 took up. This cell can't show a shallow level.", "The interstitial H that some binding energies count from isn't at the named place in every charge. In HSE06 its charge −1 lies 8.9 Å into the Si."], "conventions": "Edges, levels and orbitals count from each functional's own valence edge of Si, where that layer comes nearest to the bare defect, though a lone interstitial inside that layer counts from the edge at its own place. A built-in field makes that edge vary with depth, which moves any energy that changes the charge. A binding energy is what it takes to remove the passivant, and a reaction energy is negative where passivation gives energy off. An energy at an edge or at mid-gap has the Fermi level there in Si, and each defect in its lowest held charge. Atoms keep their numbers in the clean stack, added ones follow those, and z runs across the layers. Each near atom is at its periodic image nearest the defect, so a bond may cross the cell's edge. An IAO charge is an atom's charge in our DFT code's intrinsic atomic orbitals.", "band_edges_eV": {"HSE06": {"Si": {"valence": 0.0, "conduction": 1.13}, "amorphous SiO₂": {"valence": -3.76, "conduction": 3.71}}, "HISS": {"Si": {"valence": 0.0, "conduction": 1.41}, "amorphous SiO₂": {"valence": -4.23, "conduction": 4.31}}, "TASK": {"Si": {"valence": 0.0, "conduction": 1.0}, "amorphous SiO₂": {"valence": -3.48, "conduction": 5.02}}, "r²SCAN": {"Si": {"valence": 0.0, "conduction": 0.76}, "amorphous SiO₂": {"valence": -3.16, "conduction": 3.21}}, "G₀W₀ from HSE06, in the bulk crystal, on HSE06's scale, with no like correction to the defect's levels": {"known_error": "G₀W₀'s edges aren't shown to be better than the hybrids'. It has no vertex terms or vibrations, its gap of Si is 1.41 eV, or 26% over the 1.12 measured at room temperature, and a start from r²SCAN made seven crystals' gaps 6 to 15% narrower.", "Si": {"valence": -0.55, "conduction": 0.86}}}, "binding_energy_eV": {"against a free H atom": {"with both in charge 0": {"HSE06": 3.13, "HISS": 3.19, "r²SCAN": 3.14}, "at the valence edge": {"HSE06": 2.95, "HISS": 2.9, "r²SCAN": 3.14}, "at mid-gap": {"HSE06": 3.13, "HISS": 3.19, "r²SCAN": 3.14}, "at the conduction edge": {"HSE06": 2.9, "HISS": 3.01, "r²SCAN": 3.04}}, "against interstitial H, as found at one place 7.0 Å into the Si": {"at the valence edge, where HSE06 gives that the charge +1": {"HSE06": 1.52, "r²SCAN": 1.84}, "at mid-gap, where HSE06 gives that the charge +1": {"HSE06": 2.27, "r²SCAN": 2.22}, "at the conduction edge, where HSE06 gives that the charge −1": {"HSE06": 1.88, "r²SCAN": 2.07}}}, "reaction_energy_at_mid-gap_eV": {"exchanging atoms with H₂ molecules": {"HSE06": -0.87, "HISS": -0.93, "r²SCAN": -0.81}}, "effect on the gap of Si": {"bare, it has a deep level in the gap; with the passivant, it is neutral across the gap": ["HSE06", "HISS", "r²SCAN"]}, "lowest_held_charges_as_the_Fermi_level_rises_through_that_gap": {"bare": {"HSE06": ["+1", "0", "−1"], "HISS": ["+1", "0", "−1"], "TASK": ["0", "−1"], "r²SCAN": ["0", "−1"]}, "passivated": {"HSE06": ["0"], "HISS": ["0"], "r²SCAN": ["0"]}}, "charge_transition_levels_eV": {"bare": {"+1/0": {"HSE06": 0.18, "HISS": 0.29, "TASK": -0.12, "r²SCAN": -0.28}, "0/−1": {"HSE06": 0.89, "HISS": 1.23, "TASK": 0.77, "r²SCAN": 0.66}}, "passivated": "No deep level was found."}, "agreement_of_the_functionals": {"spread_of_the_binding_energy_at_mid-gap": "0.06 eV, or 2% of HSE06's binding energy", "all_give_the_reaction_with_the_elements_one_sign": true, "all_give_one_effect_on_the_gap": true}, "bare_at_mid-gap_in_HSE06": [{"charge": "0", "net_spin_moment_mu_B": 1, "atoms": [{"atom": "N258", "bonds_angstrom": {"Si128": 1.778, "Si104": 1.815, "Si102": 1.818}, "bond_angles_degrees": [113.8, 116.7, 123.5], "iao_charge": -1.0}, {"atom": "Si168", "bonds_angstrom": {"Si122": 2.332, "Si115": 2.345, "Si127": 2.38}, "bond_angles_degrees": [113.4, 117.5, 124.1], "iao_charge": -0.19, "iao_charge_in_the_clean_stack": -0.21}], "new_bonds_angstrom": {"Si102–N258": 1.82, "Si104–N258": 1.82, "Si128–N258": 1.78}, "largest_move_of_a_host_atom_angstrom": {"within 5 Å": 0.45, "beyond": 0.61}, "hirshfeld_spins": {"Si168": 0.55}, "hyperfine_couplings_MHz": [{"atom": "Si168", "isotope": "Si-29", "isotropic": -162.8, "principal_values": [-308.9, -90.2, -89.1]}, {"atom": "Si115", "isotope": "Si-29", "isotropic": -46.5, "principal_values": [-51.0, -47.2, -41.3]}, {"atom": "Si122", "isotope": "Si-29", "isotropic": 21.0, "principal_values": [18.7, 20.9, 23.6]}, {"atom": "O234", "isotope": "O-17", "isotropic": -16.6, "principal_values": [-21.1, -14.4, -14.4]}], "localised_orbitals": [{"eV": 1.18, "spin": "down", "filling": 0.0, "share_on_the_near_atoms": 0.5, "largest_shares": {"Si168": 0.34, "Si115": 0.07}}], "included_correction_for_periodic_images_eV": 0.0}], "passivated_in_HSE06": [{"charge": "0", "net_spin_moment_mu_B": 0, "atoms": [{"atom": "N258", "bonds_angstrom": {"Si128": 1.767, "Si104": 1.809, "Si102": 1.814}, "bond_angles_degrees": [115.1, 118.0, 123.8], "iao_charge": -1.02}, {"atom": "H259", "bonds_angstrom": {"Si168": 1.495}, "iao_charge": -0.09}], "new_bonds_angstrom": {"Si102–N258": 1.81, "Si104–N258": 1.81, "Si128–N258": 1.77, "Si168–H259": 1.49}, "largest_move_of_a_host_atom_angstrom": {"within 5 Å": 0.45, "beyond": 0.58}, "included_correction_for_periodic_images_eV": 0.0, "near_atoms_angstrom": {"N258": [-1.06, -0.45, -0.25], "H259": [1.06, 0.45, 0.25], "Si102": [-1.2, 1.18, -1.02], "Si104": [-0.2, -1.85, -1.0], "Si168": [1.52, 1.04, 1.54], "Si128": [-2.26, -0.8, 1.01], "Si94": [0.66, 2.03, -2.27], "Si95": [1.8, -1.42, -2.25], "O238": [-2.76, 0.6, 1.7], "Si122": [1.35, -0.72, 3.06], "Si127": [0.29, 3.1, 1.75], "Si115": [3.54, 1.12, 0.36], "Si131": [-1.46, -2.12, 2.76], "O255": [2.42, -1.78, 2.48], "Si105": [2.53, 2.79, -1.0], "Si106": [3.72, -0.86, -0.95], "Si91": [-3.04, 0.86, -2.43], "Si93": [-1.81, -2.75, -2.45], "Si119": [-4.25, -1.63, 0.16]}}], "hydrogen's_vibrations_in_r²SCAN": {"charge": "0", "stretches_with_only_that_bond's_atoms_moving_per_cm": [{"bond": "Si168–H259", "length_angstrom": 1.492, "with_H": {"harmonic": 2171, "anharmonic_fundamental": 2102}, "with_D": {"harmonic": 1562, "anharmonic_fundamental": 1526}}], "harmonic_modes_of_its_H_with_all_other_atoms_held_per_cm": [605, 678, 2143], "their_zero_point_energy_eV": {"H": 0.212, "D": 0.15}}, "higher_forms_with_the_passivant": {"charge 0": {"HSE06": [{"eV_higher": 0.14, "net_spin_moment_mu_B": 0, "new_bonds_angstrom": {"Si5–Si128": 2.45, "Si102–N258": 1.81, "Si104–N258": 1.82, "Si128–N258": 1.78, "Si131–O238": 1.62, "Si168–H259": 1.49}, "broken_bonds_angstrom": {"Si5–O238": 3.28, "Si128–Si131": 3.07}}], "r²SCAN": [{"eV_higher": 0.17, "net_spin_moment_mu_B": 0, "new_bonds_angstrom": {"Si5–Si128": 2.45, "Si102–N258": 1.81, "Si104–N258": 1.83, "Si128–N258": 1.78, "Si131–O238": 1.62, "Si168–H259": 1.49}, "broken_bonds_angstrom": {"Si5–O238": 3.29, "Si128–Si131": 3.09}}, {"eV_higher": 0.89, "net_spin_moment_mu_B": 0, "new_bonds_angstrom": {"Si102–N258": 1.95, "Si104–N258": 1.93, "Si128–N258": 1.87, "N258–H259": 1.09}}, {"eV_higher": 2.01, "net_spin_moment_mu_B": 0, "new_bonds_angstrom": {"Si94–H259": 1.62, "Si102–N258": 1.76, "Si102–H259": 1.58, "Si104–N258": 1.82, "Si128–N258": 1.78}, "broken_bonds_angstrom": {"Si94–Si102": 3.17}}, {"eV_higher": 2.12, "net_spin_moment_mu_B": 0, "new_bonds_angstrom": {"Si102–N258": 1.83, "Si104–N258": 1.81, "Si128–N258": 1.75, "O221–H259": 0.97}}]}}, "run_times": ["r²SCAN relaxation in our DFT code, 29 runs (257 to 258 atoms): 65 to 490 s each on 16 vCPUs (AMD EPYC).", "search of the defect's forms with the learned potential PET-MAD, 6 runs (257 to 258 atoms): 248 to 801 s each on 16 vCPUs (AMD EPYC, Intel Xeon).", "r²SCAN single point with a search for lower states in our DFT code, 4 runs (257 to 258 atoms): 109 to 141 s each on 16 vCPUs (AMD EPYC).", "r²SCAN rough single points on the proposed forms in our DFT code, 17 runs (257 to 258 atoms): 32 to 193 s each on 16 vCPUs (AMD EPYC, AMD EPYC 9755, Intel Xeon, Intel Xeon 6975P-C).", "r²SCAN relaxation in our DFT code, 54 runs (257 to 258 atoms): 12 to 21 s each on one H100.", "relaxations with a learned potential, and not DFT, 14 runs (257 to 258 atoms): 5 to 12 s each on one shared H100.", "r²SCAN single point with a search for lower states in our DFT code, 4 runs (257 to 258 atoms): 12 to 15 s each on one H100.", "HSE06 relaxation in our DFT code, 4 runs (257 to 258 atoms): 16 to 23 s each on one H200.", "HSE06 single point with a search for lower states in our DFT code, 4 runs (257 to 258 atoms): 32 to 42 s each on one H200.", "HSE06 relaxation in our DFT code, 7 runs (257 to 258 atoms): 16 to 25 s each on one H100.", "HSE06 single point with a search for lower states in our DFT code, 4 runs (257 to 258 atoms): 35 to 38 s each on one H100.", "HISS single point with a search for lower states in our DFT code, 4 runs (257 to 258 atoms): 50 s each on one H100.", "HISS single point with a search for lower states in our DFT code (257 atoms): 46 s on one H200.", "TASK single point with a search for lower states in our DFT code, 3 runs (257 atoms): 12 to 14 s each on one H100.", "TASK single point with a search for lower states in our DFT code (257 atoms): 122 s on 16 vCPUs (AMD EPYC).", "r²SCAN displacements of hydrogen in our DFT code (258 atoms): 602 s on 16 vCPUs (Intel Xeon 6975P-C)."]}